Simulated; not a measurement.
{"formula": "Ca2Sn", "space_group": "Pnma", "property": "point defect", "of": {"defect": "Yb on Ca's site", "site": ["Ca", "4c", 0.1574, 0.25, 0.5715]}, "method": {"name": "HSE06 supercell at one k-point, with the atoms held where r²SCAN left them after a search in PBEsol, and corrected for its size", "program": "VASP 6.6.1, with our DFT code for the band gap and the permittivities, and pydefect 0.10.1 for the correction", "known_error": "Levels of a 4f shell weren't checked against measurement, but in r²SCAN Eu's lay 1.1 and 2.9 eV nearer the valence band, in two crystals, than an empirical model of spectra puts them; it binds localised holes less deeply than our study in r²SCAN, by up to 2 eV in the widest gaps."}, "notes": ["An electron that might trap itself beside it wasn't sought."], "caution": "Some of these results are doubtful; see the notes after them.", "structure": {"cell": {"a": 7.926, "b": 5.067, "c": 9.532}, "sites": [["Ca", "4c", 0.0216, 0.25, 0.1839], ["Ca", "4c", 0.1574, 0.25, 0.5715], ["Sn", "4c", 0.2508, 0.25, 0.8921]], "relaxed_in": "r²SCAN", "starting_structure": "a calculated one from the Materials Project"}, "values": {"stable_charges": null, "transition_levels": null}, "ground_state": {"method": "r²SCAN", "program": "our DFT code", "energy_above_hull_meV_per_atom": 0, "magnetic_order": "none"}, "notes_on_the_results": {"notes": ["Charges from +2 to −2 were calculated, in a supercell of 48 atoms whose images lie 12.4 Å apart. There, at one mean-value k-point, away from Γ, VASP relaxed 16 defect structures with PBEsol, and then, with r²SCAN, the best at each charge that the defect held. A relaxation stops, often at its first step in the second functional, once it is predicted to gain under 4 meV more in the first or 8 meV in the second, and that gain is counted. One that runs out of steps may have up to 50 meV left. The size correction (after Kumagai and Oba) uses a static permittivity of 22 to 26 by axis, from our DFT code's perturbation theory with r²SCAN. That functional gives this crystal a direct gap of only 0.31 eV, so the permittivity is a rough one, from a coarse k-mesh that avoids the points of high symmetry. Of two sites it is on the one that is lowest at a charge of 0, by 0.08 eV in PBEsol. Its other charges were started only there, and on another site its levels may differ.", "VASP then ran HSE06 on three of the defect's structures and on the perfect cell, with the atoms held. Those are the states that were stable in r²SCAN or might become so, with any other spin that lay lowest in PBEsol but that neither of the two could hold, and the hybrid hasn't tested any other charge. The valence-band top is the perfect cell's highest level, moved by r²SCAN's step from its k-point to the true top, and the gap of 0.4 eV is HSE06's by our DFT code. These values leave out spin–orbit coupling, which hardly changes the ground state's gap.", "Its levels in HSE06 aren't settled, since the study in r²SCAN, with self-interaction taken out, traps a hole on it, and the hybrid binds it less than that study does, and by under 0.6 eV if at all, on a structure from that study.", "Counting from the valence-band top, the study from r²SCAN's energies, in the same gap, has (+1/0) at 0.38 eV. That study's energy at a charge of +1 isn't plain r²SCAN's, whose self-interaction tends to spread a carrier. The trapped hole's energy is taken from its orbital, as calculated in the same structure without that carrier.", "These further numbers aren't settled. A state at a charge of +1 isn't counted, since some of the charge is in a band. If it is counted, then by HSE06's own states, at +1 and 0, (+1/0) lies 0.09 eV inside the valence band, and the charge is 0 throughout the gap. The energy of so spread a hole depends on the cell. At its one k-point, the perfect crystal's highest filled level lies 0.17 eV below the valence-band top, and the hole gains up to 0.09 eV by exchange with itself.", "The remaining notes are on the crystal's structure and ground state.", "In r²SCAN, a gap as narrow as this crystal's is often half the real one, or less."]}, "run_times": {"this_property": ["Our DFT code, r²SCAN single point (12 atoms, 45 k-points): 11 s on 4 vCPUs (AMD EPYC).", "Our DFT code, HSE06 single point with band energies (12 atoms, 54 k-points, bands at 3 k-points): 4.5 min on 16 vCPUs (AMD EPYC).", "Our DFT code, r²SCAN single point with band energies (12 atoms, 54 k-points, bands at 4 k-points): 12 s on 4 vCPUs (AMD EPYC).", "Our DFT code, r²SCAN DFPT permittivity and Born charges with their ground state (12 atoms, 45 k-points): 3.5 min on 16 vCPUs (AMD EPYC).", "Our DFT code, r²SCAN DFPT Γ-point phonons with their ground state (12 atoms, 45 k-points): 17 min on 16 vCPUs (AMD EPYC).", "pydefect, finite-size charge corrections, 19 runs: 2 to 3 s each on 4 vCPUs, summing to 42 s.", "Its runs, timed or not, include those on the perfect crystal, and the semilocal search for the defect's structures."]}}